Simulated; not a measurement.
{"formula": "Pd6Pt2Al", "space_group": "P4_2/mnm", "property": "optical response and colour of a metal", "method": {"name": "r²SCAN", "program": "dft", "known_error": "In our tests on 21 metals, its reflectance near 633 nm missed the measured one by 4 percentage points in the median, but by 19 to 28 in copper, TiN and AuAl₂, and in an earlier test by 38 in VN."}, "notes": ["The spectrum is that of independent particles, without local fields or spin–orbit coupling. The free electrons' damping isn't calculated, but taken as 0.1 eV. The transitions between bands are smeared by 0.1 eV, and their lifetimes, which would smooth peaks and dips, are left out.", "A reflectance is a flat surface's at normal incidence, and the colour is that of its mirror reflection in daylight. They and ε are means over polarisations. The film is free-standing and has that mean ε, and the sunlight is AM1.5G. The sphere is far smaller than the wavelength, and a value for a range is a mean over photon energy.", "The lowest plasmon is taken as the first energy at which ε₁ rises through zero with an ε₂ under 2, or under 5 if that zero is sharp."], "values": {"unscreened_plasma_energy_of_free_electrons_eV": 4.98, "least_unscreened_plasma_energy_over_polarisations_eV": 4.87, "polarisation_of_plasmon_and_onset": "none, as they are those of the mean ε", "lowest_plasmon_eV": null, "interband_onset_eV": null, "reflectance_percent": {"450 nm": 62, "550 nm": 67, "633 nm": 71, "650 nm": 71}, "permittivity_at_633_nm": {"ε1": -15, "ε2": 19}, "interband_ε2": {"0.5 eV": 100, "0.75 eV": 63, "1 eV": 43, "1.25 eV": 33, "1.5 eV": 28, "2 eV": 18, "3 eV": 11, "5 eV": 5.2}, "plasmonic_quality_−ε1/ε2_at_633_nm": 0.78, "colour_CIELAB": {"L*": 86, "a*": 1, "b*": 4, "C*": 5}, "sunlight_absorbed_by_an_opaque_piece_percent": 27, "daylight_through_a_10_nm_film_percent": 24, "width_of_hyperbolic_range_eV": 0.0, "absorption_of_a_small_sphere_in_water_um2_per_um3": {"400 to 700 nm": 17, "700 to 1350 nm": 3.2}, "mean_interband_ε2_from_800_to_2500_nm": 49}, "structure": {"cell": {"a": 8.279, "c": 3.883}, "sites": [["Pd", "4f", 0.3329, 0.3329, 0], ["Pd", "8i", 0.0014, 0.6704, 0], ["Pt", "4g", 0.3403, 0.6597, 0], ["Al", "2a", 0, 0, 0]], "relaxed_in": "r²SCAN", "starting_structure": "a guess, made by putting other elements into another crystal's structure, and relaxing or resizing it with learned potentials"}, "ground_state": {"method": "r²SCAN", "program": "dft", "energy_above_hull_meV_per_atom": 6, "magnetic_order": "none"}, "notes_on_the_results": {"notes": ["The free electrons' plasma energy is 4.98 eV (5.0 across c and 4.9 along c). The mean ε₁ first rises through zero at 7.26 eV, but with an ε₂ of 2.9 that is too damped to count as a plasmon. With such a loss a zero counts only if its width is under a fifth of its energy, and this one's width is 5.10 eV. The mean ε has no plasmon up to 24 eV.", "The mean ε₂ of the transitions between bands is already over 1 at 0.3 eV, the lowest energy that is looked at, so no onset is given.", "At 633 nm, depending on the polarisation, it reflects 69% across c and 74% along c, a contrast of 5 points.", "The absorption of a small sphere of it in water has no strong, clear peak between 0.5 and 5 eV, but rises to 94 μm² per μm³ by 5 eV. The sphere's plasmon needs ε₁ near −3.5 and a small ε₂.", "From 7.18 eV to 7.41 eV, ε₁ is negative for one polarisation and positive for another. But to count as hyperbolic it has to be larger in size than ε₂ in both, and no such range is 0.05 eV wide. Within that stretch it comes nearest at 7.29 eV, where ε is 0.11 + 2.9i across c and −0.12 + 2.9i along c."]}, "run_times": {"this_property": ["r²SCAN single point with independent-particle optics (18 atoms, 216 k-points, 312 bands, k·p interpolation between the k-points): 8.9 min on 4 vCPUs (Intel Xeon)."]}}